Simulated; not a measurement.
{"formula": "CaCo2ZnGe2", "space_group": "P-3m1", "property": "electric field gradients and quadrupole couplings", "method": {"name": "r²SCAN", "program": "dft", "known_error": "In our tests on 74 crystals, none a known magnet or with a U, 83 quadrupole couplings lay typically 10% from the measured ones, but small ones can be far off, and in four salts with nearly degenerate d orbitals Fe's Mössbauer splittings were mostly 1.6 to 3 times too large."}, "notes": ["The gradients are for atoms at rest. Vzz is the tensor's principal value of largest size. A coupling is the size of eQVzz/h, for the isotope's tabulated quadrupole moment Q (Stone, IAEA, INDC(NDS)-0833, 2021).", "The gradients are those of the magnetic state, whose order, uneven filling of the orbitals or slight distortion can give a site a gradient or an asymmetry that the structure's symmetry forbids. Where it makes a site's atoms differ, the largest is given. An NQR line leaves out the hyperfine field of that order, which would split it.", "The remaining notes are on the crystal's structure and ground state.", "r²SCAN puts the magnetic metals Cr, Fe and Co too low in energy beside many of their compounds, so one that has been made can seem unstable, most of all where that element is among its competing phases.", "r²SCAN can give a metal moments that are too large, or that the real one lacks, and can choose the wrong order."], "caution": "Some of these results are doubtful; see the notes after them.", "values": {"sites": {"Ca": {"Vzz_1e21_V_per_m2": -0.5, "asymmetry": 0.0, "isotope": "43Ca", "quadrupole_coupling_size_MHz": 0.496, "highest_NQR_line_MHz": 0.106}, "Co": {"Vzz_1e21_V_per_m2": 3.36, "asymmetry": 0.0, "Vzz_axis": "along c (towards a neighbouring Ge)", "isotope": "59Co", "quadrupole_coupling_size_MHz": 34.2, "highest_NQR_line_MHz": 7.32}, "Zn": {"Vzz_1e21_V_per_m2": 5.94, "asymmetry": 0.0, "isotope": "67Zn", "quadrupole_coupling_size_MHz": 17.5, "highest_NQR_line_MHz": 5.26}, "Ge": {"Vzz_1e21_V_per_m2": 1.57, "asymmetry": 0.0, "isotope": "73Ge", "quadrupole_coupling_size_MHz": 7.45, "highest_NQR_line_MHz": 1.24}}}, "structure": {"cell": {"a": 4.02, "c": 6.908}, "sites": [["Ca", "1a", 0, 0, 0], ["Co", "2d", "1/3", "2/3", 0.369], ["Zn", "1b", 0, 0, 0.5], ["Ge", "2d", "1/3", "2/3", 0.7157]], "relaxed_in": "r²SCAN", "starting_structure": "a calculated one from the Alexandria database"}, "ground_state": {"method": "r²SCAN", "program": "dft", "energy_above_hull_meV_per_atom": 49, "magnetic_order": "ferromagnetic"}, "notes_on_the_results": {"notes": ["By Löwdin's projections, Co's d orbitals hold 8.05 electrons, and dxy + dx²−y² − (dxz + dyz)/2 − dz² is +0.12, with z along the axis of Vzz. These counts move charge from anions to cations, so they compare only between sites with like neighbours, and to about 0.03 electron. A positive imbalance makes Vzz more positive, but uneven p orbitals, which aren't counted, often outweigh it.", "At Ca, Zn and Ge, a coarser mesh of k-points may change the gradient by up to a quarter, or by 0.04 × 10²¹ V/m² where it is small."]}, "run_times": {"this_property": ["r²SCAN single point with electric field gradients, 2 runs (6 atoms, spin-polarised): 48 s (2,187 k-points) and 54 s (4,356 k-points) on 16 vCPUs.", "r²SCAN single point (6 atoms, 1,152 k-points, spin-polarised): 2.2 min on 4 vCPUs (Intel Xeon).", "Together these used 36 vCPU-minutes."]}}